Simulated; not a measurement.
{"series": "the step the O vacancy + H₂ → 2 H on its cations, at the O vacancy of bixbyite In₂O₃ in a stack of amorphous Al₂O₃ on bixbyite In₂O₃(001), by its depth at interface 2, bixbyite In₂O₃(001) over amorphous Al₂O₃", "what_changes": "its depth, and with it the local bonds and strain, which differ from site to site", "about": "These values are gathered from the members' own records, and the series may have further members that aren't given here. A pair of members is compared in the methods that have both. The methods disagree on it if two put it in opposite orders, each by more than any stated margin, and it's otherwise too close to tell if one is within that margin. Signs are counted likewise. A percentage is null where the mean size is within the margin. Agreement between methods doesn't show that they're right.", "quantities": [{"quantity": "the barrier from the start, in eV", "methods_and_checks": ["Plane-wave PAW DFT, with waves that fade out about a cutoff of 510 eV and end at 561, the one k-point (¼, ¼, ¼) and 0.01 eV of Gaussian smearing. A learned potential proposed each route, and r²SCAN and HSE06 each relaxed its ends and its elastic band, unless a member's note says otherwise. The other hybrids are single points on HSE06's path, and the other functionals on r²SCAN's. Each member has its own lowest route, so the partner atoms can differ, as well as what the series changes. A route has a start and an end. Each is this route's own local minimum, with the reactants or the products side by side, and their lowest form can lie well under it. A site alone was relaxed once from the clean stack's structure, with no search for lower forms. Against 10 measured activation energies of H₂'s reaction with dangling bonds and of the H's loss, with zero-point terms, HSE06 was 0.35 eV off on average (16% of their size). That missed our marks, but beat predicting no change between like cases. The others' mean misses were: HISS 0.36 eV (17%), r²SCAN 0.39 eV (18%). At the Si and Ge of a channel, its barriers counted from H₂ in the gas were on average 0.33 eV too low (21%), and its energies to free an H atom 0.48 eV too high (18%). Some of the measured barriers count from H₂ dissolved in the oxide, which could move that first error by 0.1 eV (6%) either way. Those are all in Si, SiGe, SiC or SiO₂, and no other material's, passivant's or step's energy was checked. On amorphous Al₂O₃ on bixbyite In₂O₃(001): The disorder of so small a cell leaves a built-in field of about 0.5 V/nm in the film, in HSE06, which shifts its levels with depth."], "members": [{"member": "at a depth of 0.1 Å (O220, which was bonded to two In and one Al)", "note": "In HSE06 and r²SCAN an atom over 5 Å away moves by over 0.4 Å between the ends, so the energies may include a change in the stack itself. In HSE06 the path passes a well of at least 0.31 eV, so it is more than one step, and only one of its tops was climbed. In r²SCAN the path passes a well of at least 0.34 eV, so it is more than one step, and only one of its tops was climbed.", "HSE06": 1.15, "HISS": 1.39, "r²SCAN": 0.9, "r²SCAN+rVV10": 0.89, "RPBE": 0.65}, {"member": "at a depth of 2.5 Å (O94, which was bonded to four In)", "note": "The two paths differ in whether Al139–O167 changes, so some of the functionals' spread may come from that.", "HSE06": 0.34, "HISS": 0.32, "r²SCAN": 0.31, "r²SCAN+rVV10": 0.32, "RPBE": 0.5}, {"member": "at a depth of 4.8 Å (O80, which was bonded to four In)", "HSE06": 0.69, "HISS": 0.71, "r²SCAN": 0.63, "r²SCAN+rVV10": 0.63, "RPBE": 0.7}], "agreement": {"margin": 0.05, "all methods": {"on_each_member's_sign": {"agree": 3, "disagree": 0}, "on_each_pair's_order": {"agree": 2, "disagree": 0, "too_close_to_tell": 1}}, "HISS against HSE06": {"on_each_member's_sign": {"agree": 3, "disagree": 0}, "on_each_pair's_order": {"agree": 3, "disagree": 0}, "mean_difference": 0.08, "mean_absolute_difference_as_percent_of_the_mean_size": 12.8, "mean_absolute_difference_in_changes_between_members_as_percent_of_their_mean_size": 32.1}, "r²SCAN against HSE06": {"on_each_member's_sign": {"agree": 3, "disagree": 0}, "on_each_pair's_order": {"agree": 3, "disagree": 0}, "mean_difference": -0.113, "mean_absolute_difference_as_percent_of_the_mean_size": 15.6, "mean_absolute_difference_in_changes_between_members_as_percent_of_their_mean_size": 27.2}, "r²SCAN+rVV10 against HSE06": {"on_each_member's_sign": {"agree": 3, "disagree": 0}, "on_each_pair's_order": {"agree": 3, "disagree": 0}, "mean_difference": -0.113, "mean_absolute_difference_as_percent_of_the_mean_size": 15.6, "mean_absolute_difference_in_changes_between_members_as_percent_of_their_mean_size": 29.6}, "RPBE against HSE06": {"on_each_member's_sign": {"agree": 3, "disagree": 0}, "on_each_pair's_order": {"agree": 2, "disagree": 0, "too_close_to_tell": 1}, "mean_difference": -0.11, "mean_absolute_difference_as_percent_of_the_mean_size": 30.7, "mean_absolute_difference_in_changes_between_members_as_percent_of_their_mean_size": 81.5}}}, {"quantity": "the reverse barrier, in eV", "methods_and_checks": ["Plane-wave PAW DFT, with waves that fade out about a cutoff of 510 eV and end at 561, the one k-point (¼, ¼, ¼) and 0.01 eV of Gaussian smearing. A learned potential proposed each route, and r²SCAN and HSE06 each relaxed its ends and its elastic band, unless a member's note says otherwise. The other hybrids are single points on HSE06's path, and the other functionals on r²SCAN's. Each member has its own lowest route, so the partner atoms can differ, as well as what the series changes. A route has a start and an end. Each is this route's own local minimum, with the reactants or the products side by side, and their lowest form can lie well under it. A site alone was relaxed once from the clean stack's structure, with no search for lower forms. Against 10 measured activation energies of H₂'s reaction with dangling bonds and of the H's loss, with zero-point terms, HSE06 was 0.35 eV off on average (16% of their size). That missed our marks, but beat predicting no change between like cases. The others' mean misses were: HISS 0.36 eV (17%), r²SCAN 0.39 eV (18%). At the Si and Ge of a channel, its barriers counted from H₂ in the gas were on average 0.33 eV too low (21%), and its energies to free an H atom 0.48 eV too high (18%). Some of the measured barriers count from H₂ dissolved in the oxide, which could move that first error by 0.1 eV (6%) either way. Those are all in Si, SiGe, SiC or SiO₂, and no other material's, passivant's or step's energy was checked. On amorphous Al₂O₃ on bixbyite In₂O₃(001): The disorder of so small a cell leaves a built-in field of about 0.5 V/nm in the film, in HSE06, which shifts its levels with depth."], "members": [{"member": "at a depth of 0.1 Å (O220, which was bonded to two In and one Al)", "note": "In HSE06 and r²SCAN an atom over 5 Å away moves by over 0.4 Å between the ends, so the energies may include a change in the stack itself. In HSE06 the path passes a well of at least 0.31 eV, so it is more than one step, and only one of its tops was climbed. In r²SCAN the path passes a well of at least 0.34 eV, so it is more than one step, and only one of its tops was climbed.", "HSE06": 1.7, "HISS": 1.97, "r²SCAN": 1.65, "r²SCAN+rVV10": 1.63, "RPBE": 1.37}, {"member": "at a depth of 2.5 Å (O94, which was bonded to four In)", "note": "The two paths differ in whether Al139–O167 changes, so some of the functionals' spread may come from that.", "HSE06": 1.37, "HISS": 1.62, "r²SCAN": 1.27, "r²SCAN+rVV10": 1.26, "RPBE": 1.05}, {"member": "at a depth of 4.8 Å (O80, which was bonded to four In)", "HSE06": 1.49, "HISS": 1.73, "r²SCAN": 1.4, "r²SCAN+rVV10": 1.38, "RPBE": 1.2}, {"member": "at a depth of 7.2 Å (O57, which was bonded to four In)", "note": "In HSE06 and r²SCAN the program warned that an end may lie above its minimum, which would make the barrier from it too low. In HSE06 the path dips at least 0.07 eV under its start on that side of the top, so the barrier from that dip is higher. The two paths differ in whether In24–H232 changes, so some of the functionals' spread may come from that.", "HSE06": 1.39, "HISS": 1.62, "r²SCAN": 1.3, "r²SCAN+rVV10": 1.27, "RPBE": 1.11}], "agreement": {"margin": 0.05, "all methods": {"on_each_member's_sign": {"agree": 4, "disagree": 0}, "on_each_pair's_order": {"agree": 5, "disagree": 0, "too_close_to_tell": 1}}, "HISS against HSE06": {"on_each_member's_sign": {"agree": 4, "disagree": 0}, "on_each_pair's_order": {"agree": 5, "disagree": 0, "too_close_to_tell": 1}, "mean_difference": 0.248, "mean_absolute_difference_as_percent_of_the_mean_size": 16.6, "mean_absolute_difference_in_changes_between_members_as_percent_of_their_mean_size": 11.9}, "r²SCAN against HSE06": {"on_each_member's_sign": {"agree": 4, "disagree": 0}, "on_each_pair's_order": {"agree": 5, "disagree": 0, "too_close_to_tell": 1}, "mean_difference": -0.0825, "mean_absolute_difference_as_percent_of_the_mean_size": 5.5, "mean_absolute_difference_in_changes_between_members_as_percent_of_their_mean_size": 13.8}, "r²SCAN+rVV10 against HSE06": {"on_each_member's_sign": {"agree": 4, "disagree": 0}, "on_each_pair's_order": {"agree": 5, "disagree": 0, "too_close_to_tell": 1}, "mean_difference": -0.103, "mean_absolute_difference_as_percent_of_the_mean_size": 6.9, "mean_absolute_difference_in_changes_between_members_as_percent_of_their_mean_size": 13.8}, "RPBE against HSE06": {"on_each_member's_sign": {"agree": 4, "disagree": 0}, "on_each_pair's_order": {"agree": 5, "disagree": 0, "too_close_to_tell": 1}, "mean_difference": -0.305, "mean_absolute_difference_as_percent_of_the_mean_size": 20.5, "mean_absolute_difference_in_changes_between_members_as_percent_of_their_mean_size": 16.5}}}, {"quantity": "the reaction energy, in eV", "methods_and_checks": ["Plane-wave PAW DFT, with waves that fade out about a cutoff of 510 eV and end at 561, the one k-point (¼, ¼, ¼) and 0.01 eV of Gaussian smearing. A learned potential proposed each route, and r²SCAN and HSE06 each relaxed its ends and its elastic band, unless a member's note says otherwise. The other hybrids are single points on HSE06's path, and the other functionals on r²SCAN's. Each member has its own lowest route, so the partner atoms can differ, as well as what the series changes. A route has a start and an end. Each is this route's own local minimum, with the reactants or the products side by side, and their lowest form can lie well under it. A site alone was relaxed once from the clean stack's structure, with no search for lower forms. Against 10 measured activation energies of H₂'s reaction with dangling bonds and of the H's loss, with zero-point terms, HSE06 was 0.35 eV off on average (16% of their size). That missed our marks, but beat predicting no change between like cases. The others' mean misses were: HISS 0.36 eV (17%), r²SCAN 0.39 eV (18%). At the Si and Ge of a channel, its barriers counted from H₂ in the gas were on average 0.33 eV too low (21%), and its energies to free an H atom 0.48 eV too high (18%). Some of the measured barriers count from H₂ dissolved in the oxide, which could move that first error by 0.1 eV (6%) either way. Those are all in Si, SiGe, SiC or SiO₂, and no other material's, passivant's or step's energy was checked. On amorphous Al₂O₃ on bixbyite In₂O₃(001): The disorder of so small a cell leaves a built-in field of about 0.5 V/nm in the film, in HSE06, which shifts its levels with depth."], "members": [{"member": "at a depth of 0.1 Å (O220, which was bonded to two In and one Al)", "note": "In HSE06 and r²SCAN an atom over 5 Å away moves by over 0.4 Å between the ends, so the energies may include a change in the stack itself. In HSE06 the path passes a well of at least 0.31 eV, so it is more than one step, and only one of its tops was climbed. In r²SCAN the path passes a well of at least 0.34 eV, so it is more than one step, and only one of its tops was climbed.", "HSE06": -0.55, "HISS": -0.58, "r²SCAN": -0.75, "r²SCAN+rVV10": -0.74, "RPBE": -0.72}, {"member": "at a depth of 2.5 Å (O94, which was bonded to four In)", "note": "The two paths differ in whether Al139–O167 changes, so some of the functionals' spread may come from that.", "HSE06": -1.04, "HISS": -1.3, "r²SCAN": -0.97, "r²SCAN+rVV10": -0.94, "RPBE": -0.56}, {"member": "at a depth of 4.8 Å (O80, which was bonded to four In)", "HSE06": -0.79, "HISS": -1.02, "r²SCAN": -0.77, "r²SCAN+rVV10": -0.75, "RPBE": -0.5}], "agreement": {"margin": 0.05, "all methods": {"on_each_member's_sign": {"agree": 3, "disagree": 0}, "on_each_pair's_order": {"agree": 1, "disagree": 2}}, "HISS against HSE06": {"on_each_member's_sign": {"agree": 3, "disagree": 0}, "on_each_pair's_order": {"agree": 3, "disagree": 0}, "mean_difference": -0.173, "mean_absolute_difference_as_percent_of_the_mean_size": 21.8, "mean_absolute_difference_in_changes_between_members_as_percent_of_their_mean_size": 46.9}, "r²SCAN against HSE06": {"on_each_member's_sign": {"agree": 3, "disagree": 0}, "on_each_pair's_order": {"agree": 2, "disagree": 0, "too_close_to_tell": 1}, "mean_difference": -0.0367, "mean_absolute_difference_as_percent_of_the_mean_size": 12.2, "mean_absolute_difference_in_changes_between_members_as_percent_of_their_mean_size": 55.1}, "r²SCAN+rVV10 against HSE06": {"on_each_member's_sign": {"agree": 3, "disagree": 0}, "on_each_pair's_order": {"agree": 2, "disagree": 0, "too_close_to_tell": 1}, "mean_difference": -0.0167, "mean_absolute_difference_as_percent_of_the_mean_size": 13.9, "mean_absolute_difference_in_changes_between_members_as_percent_of_their_mean_size": 59.2}, "RPBE against HSE06": {"on_each_member's_sign": {"agree": 3, "disagree": 0}, "on_each_pair's_order": {"agree": 1, "disagree": 2}, "mean_difference": 0.2, "mean_absolute_difference_as_percent_of_the_mean_size": 39.5, "mean_absolute_difference_in_changes_between_members_as_percent_of_their_mean_size": 132.7}}}, {"quantity": "the top's height over the separated reactants, with the site neutral, any molecule in the gas and any carrier at the band edge of bixbyite In₂O₃, in eV", "methods_and_checks": ["Plane-wave PAW DFT, with waves that fade out about a cutoff of 510 eV and end at 561, the one k-point (¼, ¼, ¼) and 0.01 eV of Gaussian smearing. A learned potential proposed each route, and r²SCAN and HSE06 each relaxed its ends and its elastic band, unless a member's note says otherwise. The other hybrids are single points on HSE06's path, and the other functionals on r²SCAN's. Each member has its own lowest route, so the partner atoms can differ, as well as what the series changes. A route has a start and an end. Each is this route's own local minimum, with the reactants or the products side by side, and their lowest form can lie well under it. A site alone was relaxed once from the clean stack's structure, with no search for lower forms. Against 10 measured activation energies of H₂'s reaction with dangling bonds and of the H's loss, with zero-point terms, HSE06 was 0.35 eV off on average (16% of their size). That missed our marks, but beat predicting no change between like cases. The others' mean misses were: HISS 0.36 eV (17%), r²SCAN 0.39 eV (18%). At the Si and Ge of a channel, its barriers counted from H₂ in the gas were on average 0.33 eV too low (21%), and its energies to free an H atom 0.48 eV too high (18%). Some of the measured barriers count from H₂ dissolved in the oxide, which could move that first error by 0.1 eV (6%) either way. Those are all in Si, SiGe, SiC or SiO₂, and no other material's, passivant's or step's energy was checked. On amorphous Al₂O₃ on bixbyite In₂O₃(001): The disorder of so small a cell leaves a built-in field of about 0.5 V/nm in the film, in HSE06, which shifts its levels with depth."], "members": [{"member": "at a depth of 0.1 Å (O220, which was bonded to two In and one Al)", "note": "In HSE06 and r²SCAN an atom over 5 Å away moves by over 0.4 Å between the ends, so the energies may include a change in the stack itself. In HSE06 the path passes a well of at least 0.31 eV, so it is more than one step, and only one of its tops was climbed. In r²SCAN the path passes a well of at least 0.34 eV, so it is more than one step, and only one of its tops was climbed.", "HSE06": 2.13, "HISS": 2.31, "r²SCAN": 1.83, "r²SCAN+rVV10": 1.71, "RPBE": 2.06}, {"member": "at a depth of 2.5 Å (O94, which was bonded to four In)", "note": "The two paths differ in whether Al139–O167 changes, so some of the functionals' spread may come from that.", "HSE06": 1.54, "HISS": 1.43, "r²SCAN": 1.35, "r²SCAN+rVV10": 1.25, "RPBE": 2.01}, {"member": "at a depth of 4.8 Å (O80, which was bonded to four In)", "HSE06": 2.12, "HISS": 2.06, "r²SCAN": 1.92, "r²SCAN+rVV10": 1.8, "RPBE": 2.49}, {"member": "at a depth of 7.2 Å (O57, which was bonded to four In)", "note": "In HSE06 and r²SCAN the program warned that an end may lie above its minimum, which would make the barrier from it too low. In HSE06 the path dips at least 0.07 eV under its start on that side of the top, so the barrier from that dip is higher. The two paths differ in whether In24–H232 changes, so some of the functionals' spread may come from that.", "HSE06": 1.85, "HISS": 1.73, "r²SCAN": 1.67, "r²SCAN+rVV10": 1.56, "RPBE": 2.25}], "agreement": {"margin": 0.05, "all methods": {"on_each_member's_sign": {"agree": 4, "disagree": 0}, "on_each_pair's_order": {"agree": 3, "disagree": 2, "too_close_to_tell": 1}}, "HISS against HSE06": {"on_each_member's_sign": {"agree": 4, "disagree": 0}, "on_each_pair's_order": {"agree": 5, "disagree": 0, "too_close_to_tell": 1}, "mean_difference": -0.0275, "mean_absolute_difference_as_percent_of_the_mean_size": 6.2, "mean_absolute_difference_in_changes_between_members_as_percent_of_their_mean_size": 46.6}, "r²SCAN against HSE06": {"on_each_member's_sign": {"agree": 4, "disagree": 0}, "on_each_pair's_order": {"agree": 5, "disagree": 0, "too_close_to_tell": 1}, "mean_difference": -0.218, "mean_absolute_difference_as_percent_of_the_mean_size": 11.4, "mean_absolute_difference_in_changes_between_members_as_percent_of_their_mean_size": 18.1}, "r²SCAN+rVV10 against HSE06": {"on_each_member's_sign": {"agree": 4, "disagree": 0}, "on_each_pair's_order": {"agree": 5, "disagree": 0, "too_close_to_tell": 1}, "mean_difference": -0.33, "mean_absolute_difference_as_percent_of_the_mean_size": 17.3, "mean_absolute_difference_in_changes_between_members_as_percent_of_their_mean_size": 20.6}, "RPBE against HSE06": {"on_each_member's_sign": {"agree": 4, "disagree": 0}, "on_each_pair's_order": {"agree": 3, "disagree": 1, "too_close_to_tell": 2}, "mean_difference": 0.292, "mean_absolute_difference_as_percent_of_the_mean_size": 17.1, "mean_absolute_difference_in_changes_between_members_as_percent_of_their_mean_size": 80.9}}}]}